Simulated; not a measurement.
{"formula": "CsEuCl3", "space_group": "Pm-3m", "property": "surface energy and band edges", "of": {"face": "(1 0 0)", "terminations": ["CsCl, with EuCl2 at 2.79 Å beneath it as cut", "EuCl2, with CsCl at 2.79 Å beneath it as cut"]}, "method": {"name": "r²SCAN+rVV10 on a slab, with HSE06 for the band edges that are marked so", "program": "dft", "known_error": "We haven't tested such a face's values against measurement."}, "notes": ["The slab was started in the crystal's magnetic order, and no other was tried at the face.", "The moments are sizes, for each element's outermost atoms, however deep those lie. Each is within a sphere whose radius is about 0.4 of its atom's shortest bond, so a change in that bond at the face changes the value by that alone.", "The cut breaks 12.8 Cs–Cl (3.95 Å) and 3.2 Eu–Cl (2.79 Å) bonds per nm², for the two new faces together.", "The slab's two sides differ, so its energy and stress are their means, and any pair of numbers is in the order of the terminations.", "The slab's atoms weren't shaken in DFT, so any distortion that orders the orbitals at the face may have been missed. In our tests with a U on six faces whose ions have a choice of orbitals, shaking lowered two surface energies, by 12 and 23%.", "The slab is bare and stoichiometric. A learned potential (PET-OMat) chose its cut and starting positions, from which r²SCAN+rVV10 relaxed it, with its middle held. A reconstruction may have been missed.", "The remaining notes are on the crystal's structure and ground state.", "A real form can lie above another if it is made at high pressure or temperature. DFT can also misrank two forms, as r²SCAN puts rutile above anatase, and hcp Co above bcc.", "r²SCAN can make the volume of a compound of divalent Eu 5% too small.", "r²SCAN puts europium's filled 4f states too high, so the real gap may be much wider than r²SCAN's.", "r²SCAN+rVV10 can choose the wrong magnetic order, or give one to a crystal that really has none."], "caution": "Some of these results are doubtful; see the notes after them.", "structure": {"cell": {"a": 5.58}, "sites": [["Cs", "1a", 0, 0, 0], ["Eu", "1b", 0.5, 0.5, 0.5], ["Cl", "3c", 0, 0.5, 0.5]], "relaxed_in": "r²SCAN+rVV10", "starting_structure": "a calculated one from the Materials Project", "slab": {"atoms": 20, "thickness_A": 22.3, "surface_cell": {"a": 5.58, "b": 5.58, "gamma": 90.0}}}, "values": {"mean_surface_energy_J_per_m2": 0.28, "ionisation_energy_eV": null, "electron_affinity_eV": null, "mean_tensile_surface_stress_averaged_over_directions_N_per_m": 0.1, "outer_atoms_move_out_from_slab_middle_A": [{"Cs": -0.51, "Cl": 0.02}, {"Eu": -0.05, "Cl": -0.11}], "moment_within_spheres_of_topmost_atoms_μB": [{"Eu": 6.83}, {"Eu": 6.84}], "their_moment_within_spheres_in_the_crystal_μB": [{"Eu": 6.84}, {"Eu": 6.84}]}, "ground_state": {"method": "r²SCAN+rVV10", "program": "dft", "energy_above_hull_meV_per_atom": 17, "magnetic_order": "ferromagnetic"}, "notes_on_the_results": {"notes": ["Once relaxed, the slab seems to have an electric field inside, which tilts its levels from one face to the other. So its levels are unreliable, and aren't given as values.", "Another cut of this face, which the learned potential puts about as low or lower, wasn't calculated to the end or failed a check.", "The remaining notes are on the crystal's structure and ground state.", "Another structure of this formula, one from the Materials Project in space group Pnma, lies 13 meV per atom below the crystal."]}, "run_times": {"this_property": ["The learned potential PET-OMat, first guess at the structure, which DFT may not use (5 atoms): 9 s on 4 vCPUs (AMD EPYC).", "The learned potential PET-OMat, screening and relaxations of candidate slabs, 3 runs (at most 96 atoms): from 51 s (1 face) to 2.4 min (7 faces) on 16 vCPUs (AMD EPYC), summing to 4.3 min.", "r²SCAN+rVV10 single point, 15 runs (spin-polarised): from 11 s (20 atoms, 16 k-points, cell with vacuum) to 5.3 min (40 atoms, 50 k-points, cell with vacuum) on 16 vCPUs (AMD EPYC), summing to 23 min.", "r²SCAN+rVV10 single point, 8 runs (spin-polarised): from 11 s (5 atoms, 80 k-points) to 97 s (5 atoms, 1,300 k-points) on 4 vCPUs (AMD EPYC), summing to 4.2 min.", "r²SCAN+rVV10 relaxation in a fixed cell, 10 runs (spin-polarised, cell with vacuum): from 21 s (15 atoms, 9 k-points, 5 steps) to 8.4 min (80 atoms, 4 k-points, 11 steps) on 16 vCPUs (AMD EPYC), summing to 20 min.", "r²SCAN+rVV10 single point with band energies, 4 runs (spin-polarised, cell with vacuum): from 42 s (20 atoms, 36 k-points, bands at 17 k-points) to 9.7 min (80 atoms, 9 k-points, bands at 12 k-points) on 16 vCPUs (AMD EPYC), summing to 17 min.", "r²SCAN+rVV10 single point with band energies (5 atoms, 54 k-points, bands at 1 k-point, spin-polarised): 9 s on 4 vCPUs (AMD EPYC).", "HSE06 single point, 2 runs (spin-polarised): 12 s (5 atoms, 54 k-points) and 61 s (15 atoms, 9 k-points, cell with vacuum) on 16 vCPUs (AMD EPYC).", "Together these used 18 vCPU-hours.", "These runs were for 6 cuts of its faces together."]}}